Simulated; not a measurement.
{"formula": "Ba3MgTa2O9", "space_group": "P-3m1", "property": "the electronic and static permittivities, Born charges and optical vibrations at Γ", "method": {"name": "the dielectric response, starting from the crystal as relaxed in revPBE+D3", "program": "our DFT code", "run_in": "revPBE+D3", "as_run": ["Our DFT code calculated the response to a field and the vibrations at Γ by perturbation theory in revPBE+D3, for the relaxed crystal."], "by_quantity": ["birefringence: revPBE+D3, of the electrons alone, at long wavelengths; in size", "refractive index: revPBE+D3, of the electrons alone, at long wavelengths"], "in_general": "Perturbation theory gives the electronic permittivity and, except in most magnets, the Born charges. Where it can't take the ground state's functional, another stands in. Harmonic vibrations give the ions' part. Against measurements, r²SCAN's electronic permittivity was typically 5% off (HSE06's 2%), at worst 31% high or 66% low, and the top frequency 3%. Across 120 crystals, r²SCAN's static permittivity was typically 4% off below 20, and 21% above. Our DFT code gives the electrons' response and force constants. A repeat uses VASP. Our own scripts take slopes where runs give only forces or Berry phases, impose symmetry and sum rules, find the modes, and apply Gonze and Lee's formulas."}, "notes": ["Our DFT code calculated the response to a field and the vibrations at Γ by perturbation theory in revPBE+D3, for the relaxed crystal."], "values": {"electronic_permittivity": 4.55, "static_permittivity": 30.5, "refractive_index": 2.134, "birefringence": 0.027, "lowest_optical_vibration_at_Γ_in_cm⁻¹": 96, "highest_vibration_at_Γ_without_the_longitudinal_shift_in_cm⁻¹": 800, "highest_vibration_at_Γ_with_the_longitudinal_shift_in_cm⁻¹": 801}, "structure": {"cell": {"a": 5.787, "c": 7.111}, "sites": [["Ba", "1a", 0, 0, 0], ["Ba", "2d", "1/3", "2/3", 0.3359], ["Mg", "1b", 0, 0, 0.5], ["Ta", "2d", "1/3", "2/3", 0.8224], ["O", "3e", 0.5, 0, 0], ["O", "6i", 0.1712, 0.8288, 0.6744]], "relaxed_in": "revPBE+D3", "starting_structure": "a measured one from the Crystallography Open Database"}, "notes_on_the_results": {"notes": ["Electronic permittivity ε∞, with the ions held: 4.59 in the plane of a and b and 4.48 along c, with a mean of 4.55. Well below the gap and above the vibrations, the mean gives a refractive index of 2.134, and the birefringence is 0.027, with the lower index for a field along c.", "Born charges in e, as means over directions: Ba1 +2.78 (principal values +2.16, +3.09 and +3.09), Ba2 +2.84, Mg +2.79, Ta +6.32, O1 −2.90 (principal values −5.00, −1.88 and −1.81), O2 −2.53 (principal values −3.55, −2.03 and −2.01).", "Static permittivity, with the ions free and the cell held: 33.2 in the plane of a and b and 25.0 along c, with a mean of 30.5. Of the 25.9 that the ions add to the mean, 12.1 comes from the vibration at 205 cm⁻¹ (kinetic energy 74% O and 25% Ta), 4.68 from that at 127 cm⁻¹ (62% Ba, 22% Ta and 15% O) and 3.59 from that at 262 cm⁻¹ (68% O and 22% Ta). The lowest vibration that adds 0.1 or more is at 96 cm⁻¹ (92% Ba), and adds 0.18. The polar vibrations' mean frequency, weighted by what each adds and taken over inverse squares, is 174 cm⁻¹.", "Optical vibrations at Γ, without the longitudinal shift, run from 96 to 800 cm⁻¹, and number 42. The lowest one's kinetic energy is 92% Ba, and the highest one's 99% O. With the field that a long polar wave brings, the highest frequency in any direction is 801 cm⁻¹."]}, "run_times": {"this_calculation": ["Our DFT code, revPBE+D3 DFPT Γ-point phonons, permittivity and Born charges with their ground state (15 atoms, 4×4×4 k-mesh, 4×4×4 k-mesh for the field's response in a reduced basis): 2.0 min on 16 vCPUs (AMD EPYC)."]}}